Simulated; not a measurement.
{"formula": "HfCoGa2", "space_group": "I4mm", "property": "Bader charges", "method": {"name": "r²SCAN, with Bader's analysis of the density", "program": "our DFT code", "known_error": "In our tests on over 100 crystals, our DFT code's and VASP's mean charges of an element differed by 0.01 e in the median, and by about 0.3 e at most, in perchlorates, where our DFT code's match a calculation with all the electrons."}, "notes": ["Sites are numbered by element in the order of the structure's list, and are given only where an element's atoms differ by 0.05 e or more.", "A Bader charge is not an oxidation state: in a salt it's usually smaller, and in an alloy it also counts how the atoms share the space.", "Our own script averages the atoms' charges, and gives any maximum of the density on a bond between two like atoms of a non-metal or metalloid to those atoms.", "Electrons between the atoms, as in an electride, count as an atom's unless the density has a maximum there.", "The values leave out spin–orbit coupling."], "structure": {"cell": {"a": 12.147, "c": 8.051}, "sites": [["Hf", "2a", 0, 0, 0], ["Hf", "2a", 0, 0, 0.4637], ["Hf", "8c", 0.2006, 0.2006, 0.5814], ["Hf", "8d", 0.2807, 0, 0.0694], ["Co", "4b", 0, 0.5, 0.3433], ["Co", "8c", 0.1627, 0.1627, 0.9266], ["Co", "8d", 0.2162, 0, 0.433], ["Ga", "8c", 0.1317, 0.1317, 0.2376], ["Ga", "8d", 0.1617, 0, 0.7445], ["Ga", "8d", 0.3838, 0, 0.5939], ["Ga", "16e", 0.1399, 0.3516, 0.3328]], "relaxed_in": "r²SCAN", "starting_structure": "a measured one from the Crystallography Open Database"}, "values": {"mean_charges_e": {"Hf": 1.53, "Co": -0.92, "Ga": -0.3}, "charges_of_unlike_sites_e": {"Hf1": 1.53, "Hf2": 1.58, "Hf3": 1.54, "Hf4": 1.51, "Co1": -0.55, "Co2": -1.08, "Co3": -0.94, "Ga1": -0.43, "Ga2": -0.31, "Ga3": 0.02, "Ga4": -0.4}, "mean_basin_volumes_Å3": {"Hf": 13.9, "Co": 14.6, "Ga": 15.5}}, "ground_state": {"method": "r²SCAN", "program": "our DFT code", "energy_above_hull_meV_per_atom": 0, "magnetic_order": "none"}, "run_times": {"this_property": ["Our DFT code, r²SCAN single point with Bader charges (40 atoms, 160 k-points): 2.9 min on 16 vCPUs (AMD EPYC)."]}}